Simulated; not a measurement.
{"reaction": "Lu(OiPr)3 → Lu(OiPr)2 + OiPr", "what": "Loss of OiPr from triisopropoxolutetium as a radical, in the gas", "ligands": {"OiPr": "isopropoxo"}, "about": "Each species is calculated as one uncharged molecule in vacuum, in its lowest form found, whatever its form in a real solid, liquid or vapour. Molecules are chosen to fill series, and some have never been made.", "series": ["Loss of OiPr from M(OiPr)3 as a radical, in the gas", "Loss of X from LuX3 as a radical, in the gas"], "method": {"program": "The DFT code, in Gaussian basis sets, with all electrons and scalar relativity (X2C).", "structures": "Shapes, conformers and spins were searched with the learned potential OrbMol-v2. The lowest few of each spin were then relaxed in PBE0-D3(BJ), which also gave the harmonic vibrations. That used x2c-TZVPPall on C and H, and the energies' basis on other atoms.", "energies": "Single points on those structures, each with a search for lower electronic states, in x2c-TZVPPall (quadruple zeta from K on) with added diffuse functions, and with no counterpoise correction. Open shells are unrestricted, and so is a singlet where that lowers it. Each species has the spin that is lowest in ωB97M-V, which is the main method. ωB97M(2) is a double hybrid. Its second-order term can fail badly for a partly filled d shell, above all in the first row.", "CCSD(T)": "On restricted Hartree–Fock orbitals, in x2c-TZVPPall, plus MP2's change on going to x2c-QZVPPall with added diffuse functions. Hf to Hg instead have cc-pwCVTZ-PP and cc-pwCVQZ-PP, with core potentials. The valence is correlated, with any shells just under it, and the rest is frozen. It isn't extrapolated to a complete basis.", "thermal_terms": "An ideal gas at 1 bar, of rigid rotors with PBE0-D3(BJ)'s unscaled harmonic vibrations. The entropy of modes under about 100 cm⁻¹ is damped by Grimme's formula. Only one conformer counts, so entropies and free energies of floppy molecules are rough. All the methods share these terms, and the spin–orbit shift.", "charges_and_bond_orders": "Intrinsic charges and spin populations come from the DFT code's own form of intrinsic atomic orbitals, and bond orders are Wiberg–Mayer indices in similar orbitals.", "spin_orbit_coupling": "Its shift is that of self-consistent two-component PBE0, in a triple-zeta basis with spin–orbit core potentials on heavy atoms. A light degenerate radical has its first-order lowering instead, and a free F, Cl or Br atom has its hydride's shift plus that lowering (an atom's from the DFT code's built-in PBE atom)."}, "check_against_measurements": "This reaction counts as unchecked, as the check had too few cases like it. On 30 measured transition metals' bond enthalpies (nearly all to F, Cl or methyl, and none of them to Zr or Hf), ωB97M-V is off by a mean of 18 kJ/mol (4.8%), and passes the marks that were set beforehand.", "check_of_the_search": "Of 139 random reactions that were searched again, with 2.5 times the effort and other random starts, 0 of 263 species and 2 of 32 saddles came out over 4 kJ/mol lower. The largest fall in a barrier was 41 kJ/mol (13%). The reaction enthalpies moved by a mean of 0.1 kJ/mol (0.04%). That leaves out 1 whose repeat hadn't ended.", "products_less_reactants": {"enthalpy_at_298_K_kJ_per_mol": {"ωB97M-V": 452.8, "PBE0-D3(BJ)": 426.7, "r²SCAN-D4": 428.2, "ωB97M(2)": 441.0, "CCSD(T)": 455.4}, "agreement": "The 5 values agree on its sign. They span 29 kJ/mol, or 6% of ωB97M-V's.", "its_parts_kJ_per_mol": {"ωB97M-V electronic energy": 461.6, "spin–orbit shift": -0.5, "PBE0-D3(BJ) zero-point energy": -6.6, "heating to 298 K": -1.7}, "PBE0-D3(BJ)_entropy_at_298_K_J_per_mol_K": 159, "ωB97M-V_Gibbs_energy_at_1_bar_kJ_per_mol": {"298 K": 405, "500 K": 370, "700 K": 334}, "D3(BJ)_dispersion's_part_of_PBE0's_value_kJ_per_mol": 5.9}, "the_broken_bond_in_PBE0-D3(BJ)": {"ligand": "OiPr", "distances_Å": {"Lu–O": 1.991}, "bond_order": 0.92, "relaxed_force_constant_N_per_m": 317, "ligand's_intrinsic_charge_e": -0.45, "ligand's_Bader_charge_e": -0.74, "electronic_energy_to_part_the_unrelaxed_fragments_kJ_per_mol": 446, "their_relaxation_afterwards_kJ_per_mol": {"the rest": -6, "the ligand": -5}}, "ceilings_on_the_rate": {"method": "A rough ceiling, as no path was searched: the equilibrium constant, times the rate at which the two products would rejoin if every collision of hard spheres 5 Å across did so, and at most kT/h. A barrier to rejoining, a change of spin or the need to line up makes the real rate lower, perhaps by powers of ten. It's the forward rate alone, in the high-pressure limit, so a small molecule at a reactor's pressure can be far slower, and a surface far faster. The rates aren't checked against measurements, and an error of 10 kJ/mol changes one 8-fold at 300 °C. The methods share their entropies, whose error can be tenfold too, and isn't in the spread.", "200 °C": {"log10_of_the_rate_per_s": {"ωB97M-V": -31.6, "PBE0-D3(BJ)": -28.7, "r²SCAN-D4": -28.9, "ωB97M(2)": -30.3, "CCSD(T)": -31.9}, "spread_across_methods_in_powers_of_ten": 3.2, "in_ωB97M-V": {"set_by": "the products' parting", "ΔH_kJ_per_mol": 451, "log10_of_the_prefactor_of_exp(−ΔH/RT)_per_s": 18.1}}, "300 °C": {"log10_of_the_rate_per_s": {"ωB97M-V": -22.8, "PBE0-D3(BJ)": -20.5, "r²SCAN-D4": -20.6, "ωB97M(2)": -21.8, "CCSD(T)": -23.1}, "spread_across_methods_in_powers_of_ten": 2.6, "in_ωB97M-V": {"set_by": "the products' parting", "ΔH_kJ_per_mol": 449, "log10_of_the_prefactor_of_exp(−ΔH/RT)_per_s": 18.1}}, "400 °C": {"log10_of_the_rate_per_s": {"ωB97M-V": -16.7, "PBE0-D3(BJ)": -14.6, "r²SCAN-D4": -14.8, "ωB97M(2)": -15.7, "CCSD(T)": -16.9}, "spread_across_methods_in_powers_of_ten": 2.2, "in_ωB97M-V": {"set_by": "the products' parting", "ΔH_kJ_per_mol": 448, "log10_of_the_prefactor_of_exp(−ΔH/RT)_per_s": 18.1}}}, "species": [{"species": "Lu(OiPr)3", "name": "triisopropoxolutetium", "formula": "C9H21LuO3", "spin": "singlet", "starts_relaxed": {"by the learned potential": 48, "by DFT, until clearly higher": 2}, "in_PBE0-D3(BJ)": {"bonds_to_the_centre": [{"ligand": "OiPr", "count": 3, "distances_Å": {"Lu–O": 1.991}, "bond_order": 0.92, "relaxed_force_constant_N_per_m": 317, "ligand's_intrinsic_charge_e": -0.45}], "angles_degrees": {"O–Lu–O": [120]}, "centre's_charge_e": {"intrinsic": 1.35, "Bader": 2.22}, "dipole_moment_D": 0.37, "highest_filled_level_eV": -7.02, "orbital_gap_eV": 5.51, "zero_point_energy_kJ_per_mol": 766.5, "entropy_at_298_K_J_per_mol_K": 637, "strongest_harmonic_infrared_bands_[cm⁻¹,km/mol]": [[1043, 343], [1213, 1125], [2968, 187], [3039, 126], [3123, 279]], "atoms_Å": "Lu 0.000 0.000 0.000; C -4.110 -0.499 0.410; C -3.149 0.416 1.150; C -3.522 1.877 0.969; O -1.847 0.190 0.718; H -4.089 -0.276 -0.661; H -3.824 -1.543 0.549; H -5.134 -0.371 0.766; H -3.211 0.176 2.222; H -2.824 2.519 1.510; H -4.530 2.079 1.338; H -3.481 2.145 -0.090; C 3.310 -2.436 0.246; C 2.154 -2.298 1.221; C 2.634 -1.860 2.594; O 1.212 -1.399 0.733; H 4.041 -3.169 0.596; H 3.815 -1.474 0.126; H 2.947 -2.755 -0.733; H 1.676 -3.284 1.329; H 3.134 -0.890 2.523; H 3.340 -2.578 3.016; H 1.790 -1.763 3.279; C 0.433 3.599 -1.982; C 1.192 2.296 -2.170; C 2.682 2.478 -1.939; O 0.688 1.317 -1.321; H -0.635 3.444 -2.145; H 0.573 3.969 -0.963; H 0.782 4.366 -2.677; H 1.046 1.964 -3.210; H 3.105 3.208 -2.633; H 2.863 2.828 -0.920; H 3.206 1.530 -2.072"}}, {"species": "Lu(OiPr)2", "name": "diisopropoxolutetium", "formula": "C6H14LuO2", "spin": "doublet", "⟨S²⟩_in_ωB97M-V": 0.75, "starts_relaxed": {"by the learned potential": 36, "by DFT, until clearly higher": 3}, "in_PBE0-D3(BJ)": {"bonds_to_the_centre": [{"ligand": "OiPr", "count": 2, "distances_Å": {"Lu–O": 1.957}, "bond_order": 1.03, "relaxed_force_constant_N_per_m": 334, "ligand's_intrinsic_charge_e": -0.41}], "angles_degrees": {"O–Lu–O": [117]}, "centre's_charge_e": {"intrinsic": 0.81, "Bader": 1.45}, "centre's_intrinsic_spin_population": 0.98, "dipole_moment_D": 0.17, "highest_filled_level_eV": -4.32, "orbital_gap_eV": 2.47, "zero_point_energy_kJ_per_mol": 511.9, "entropy_at_298_K_J_per_mol_K": 496, "strongest_harmonic_infrared_bands_[cm⁻¹,km/mol]": [[1202, 280], [1230, 285], [2987, 104], [3121, 137], [3129, 113]], "atoms_Å": "Lu 0.000 0.000 0.000; C -1.802 -3.012 -1.938; C -1.728 -2.799 -0.437; C -0.900 -3.876 0.241; O -1.202 -1.537 -0.156; H -2.258 -3.976 -2.177; H -2.394 -2.225 -2.407; H -0.798 -2.990 -2.369; H -2.749 -2.840 -0.031; H -1.327 -4.867 0.069; H -0.856 -3.702 1.317; H 0.120 -3.867 -0.152; C 2.908 -2.251 -1.329; C 2.970 -0.734 -1.288; C 3.146 -0.142 -2.674; O 1.820 -0.217 -0.689; H 2.780 -2.656 -0.324; H 2.061 -2.574 -1.940; H 3.821 -2.671 -1.756; H 3.834 -0.439 -0.675; H 3.177 0.948 -2.622; H 2.308 -0.432 -3.315; H 4.070 -0.493 -3.137"}}, {"species": "OiPr", "name": "isopropoxyl radical", "formula": "C3H7O", "smiles": "CC(C)[O]", "spin": "doublet", "⟨S²⟩_in_ωB97M-V": 0.754}], "run_times": ["search over shapes, conformers and spins, with the learned potential OrbMol-v2, 3 runs (11 to 34 atoms): 14 to 261 s each on 4 vCPUs (AMD EPYC).", "PBE0-D3(BJ) relaxations and vibrations, in the DFT code (34 atoms): 622 s on 16 vCPUs (Intel Xeon).", "single points in four functionals, with PBE0's charges and bond orders, in the DFT code (34 atoms): 183 s on 16 vCPUs (AMD EPYC).", "PBE0-D3(BJ) relaxations and vibrations, in the DFT code (23 atoms): 1,159 s on 8 vCPUs (AMD EPYC).", "single points in four functionals, with PBE0's charges and bond orders, in the DFT code (23 atoms): 457 s on 8 vCPUs (AMD EPYC).", "PBE0-D3(BJ) relaxations and vibrations, in the DFT code (11 atoms): 35 s on 4 vCPUs (AMD EPYC).", "single points in four functionals, with PBE0's charges and bond orders, in the DFT code (11 atoms): 49 s on 4 vCPUs (AMD EPYC).", "PBE0 single points without and with spin–orbit coupling, in the DFT code (34 atoms): 40 s on 16 vCPUs (AMD EPYC).", "CCSD(T) in a triple-zeta basis, and MP2 in a quadruple-zeta one, in the DFT code, 2 runs (23 to 34 atoms): 83 to 92 s each on one H200.", "PBE0 single points without and with spin–orbit coupling, in the DFT code (23 atoms): 307 s on 8 vCPUs (AMD EPYC).", "PBE0 single points without and with spin–orbit coupling, in the DFT code (11 atoms): 33 s on 4 vCPUs (AMD EPYC).", "CCSD(T) in a triple-zeta basis, and MP2 in a quadruple-zeta one, in the DFT code (11 atoms): 95 s on 8 vCPUs (AMD EPYC).", "PBE0-D3(BJ) single points of the two unrelaxed fragments, in the DFT code (23 atoms): 29 s on 8 vCPUs (AMD EPYC)."]}